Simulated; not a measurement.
{"formula": "LiHgCl3", "space_group": "Cmc2_1", "property": "spin–orbit splittings at the band edges", "method": {"name": "r²SCAN with spin–orbit coupling", "program": "dft", "known_error": "In our tests on 11 semiconductors with no atom heavier than tellurium, r²SCAN's split-off energies were typically 5% under the measured ones (in Carrier and Wei, arXiv:cond-mat/0403409), while its gaps are usually too narrow, and its spin splittings have had only one test against measurement (Sakano et al., arXiv:1205.3005)."}, "notes": ["The bands, and so the gap, were made self-consistent with spin–orbit coupling, with no atom moved.", "Coordinates of k are in the reciprocal axes of the conventional cell.", "The remaining notes are on the crystal's structure and ground state.", "The gap of a halide in r²SCAN+rVV10 is typically 25 to 35% too narrow, by our tests."], "structure": {"cell": {"a": 4.352, "b": 17.495, "c": 6.192}, "sites": [["Li", "4a", 0, 0.1182, 0], ["Hg", "4a", 0, 0.3496, 0.039], ["Cl", "4a", 0, 0.0857, 0.3653], ["Cl", "4a", 0, 0.2384, 0.7954], ["Cl", "4a", 0, 0.4231, 0.3769]], "relaxed_in": "r²SCAN+rVV10", "starting_structure": "a calculated one from the Alexandria database"}, "values": {"r²SCAN_gap_without_the_coupling_eV": 2.44, "r²SCAN_gap_with_the_coupling_eV": 2.4, "valence_top_at": "near k = (0, 0.17, 0)", "conduction_bottom_at": "Γ", "valence_spin_splitting_meV": 6, "valence_spin_splitting_coefficient_α_eV_Å": 0.06, "conduction_spin_splitting_meV": 0, "conduction_spin_splitting_coefficient_α_eV_Å": "under 0.05"}, "ground_state": {"method": "r²SCAN+rVV10", "program": "dft", "energy_above_hull_meV_per_atom": 46, "magnetic_order": "none"}, "notes_on_the_results": {"notes": ["Without the coupling, neither edge is a threefold level that lies clear of the other bands, so no split-off energy is given.", "Spins at the valence edge: the band's two branches lie 6.3 meV apart. The edge lies 0.060 Å⁻¹ from Γ, where time reversal makes them meet, and 2.4 meV higher than the band there. Near Γ they part by 2αk, with a linear coefficient α of 0.06 eV Å along [0 1 0], under 0.05 along [1 0 0], and next to nothing at right angles to both. The spins mix Rashba's pattern with Dresselhaus's. Their component along any one axis makes up at most 87% of their squared length, with each direction of k weighted by its splitting squared. Rashba's pattern makes up 84% of the spins' squared length, with the same weights.", "Spins at the conduction edge: the band's two branches lie within 1 meV of each other. Near Γ they have no splitting that is linear in k, or one with a coefficient under 0.05 eV Å. The fit gives about 0.013, which is too small to be resolved here."]}, "run_times": {"this_property": ["r²SCAN single point, 2 runs (10 atoms): 14 s (48 k-points) and 20 s (162 k-points) on 4 vCPUs (Intel Xeon).", "r²SCAN single point with band energies, 2 runs (10 atoms, 48 k-points): 14 s (bands at 13 k-points) and 27 s (bands at 66 k-points) on 4 vCPUs (Intel Xeon).", "r²SCAN+SOC single point with band energies (10 atoms, 48 k-points, with a search for the band edges over many further k-points): 20 s on 16 vCPUs (Intel Xeon).", "Together these used 10 vCPU-minutes."]}}